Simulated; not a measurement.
{"formula": "Ti4CuSnN2", "space_group": "P-6m2", "property": "orbital make-up of the electronic states", "method": {"name": "r²SCAN, with Löwdin's projections of the states", "program": "our DFT code", "known_error": "In our tests on 61 crystals, our DFT code and VASP agreed within 0.05 eV on a centre and 1 point on a share nine times in ten, but another choice of orbitals often changes a share by 10 to 60% of itself, and typically moves a centre by 0.1 eV, or by 0.3 for an early metal's d and 0.7 for a metal's p."}, "notes": ["Our DFT code projects the states on free atoms' orbitals, made orthogonal by Löwdin's method, and our own script averages over energy, so counts and shares are approximate.", "A shell's centre is the mean energy of the middle 80% of its filled states, over all its element's atoms, and its marks are the means around their 10% and 90% points. Its count includes its share of the bonds, so a formally empty shell has one too.", "What a shell has below the lowest energy that is counted, as in the 2s bands of N, O and F, is left out, so its count can be short.", "Energies are from the Fermi level, and states are counted down to −12 eV, or −17 for Sn 5s. A shell may have gaps between its marks, so its centre is a mean and needn't be a level. Weight in a distant band can pull a mark far out, and the centre too.", "Densities of states are of both spins, and are converged to about 5%, except beside narrow peaks and in dips. Those at the Fermi level are averaged over about 0.1 eV, so beside a steep edge they take in its tail.", "The rest of the states lies in shells that aren't named, such as most elements' outer s, or in no orbital, as between the atoms. Most metals' empty p shells aren't projected on, so their neighbours' counts and shares take in part of that weight.", "These states are calculated without spin–orbit coupling, which would split Sn 5p."], "structure": {"cell": {"a": 3.041, "c": 13.272}, "sites": [["Ti", "2g", 0, 0, 0.3253], ["Ti", "2h", "1/3", "2/3", 0.1528], ["Cu", "1a", 0, 0, 0], ["Sn", "1d", "1/3", "2/3", 0.5], ["N", "2i", "2/3", "1/3", 0.2376]], "relaxed_in": "r²SCAN", "starting_structure": "a calculated one from the Open Quantum Materials Database"}, "values": {"filled_shells": {"Ti 3d": {"electrons_per_atom": 2.8, "centre_eV": -2.58, "lower_mark_eV": -6.1, "upper_mark_eV": -0.4}, "Cu 3d": {"electrons_per_atom": 9.7, "centre_eV": -3.09, "lower_mark_eV": -3.6, "upper_mark_eV": -2.3}, "Sn 5s": {"electrons_per_atom": 1.4, "centre_eV": -8.3, "lower_mark_eV": -11.8, "upper_mark_eV": -3.6}, "Sn 5p": {"electrons_per_atom": 2.8, "centre_eV": -4.3, "lower_mark_eV": -9.2, "upper_mark_eV": -1.9}, "N 2p": {"electrons_per_atom": 4.1, "centre_eV": -5.63, "lower_mark_eV": -6.7, "upper_mark_eV": -4.5}}, "states_at_the_fermi_level_per_eV_per_atom": 0.35, "mean_states_per_eV_per_atom_in_ranges_from_the_fermi_level": {"−1.5 to 0 eV": 0.52, "−0.3 to 0 eV": 0.38, "0 to 0.3 eV": 0.63, "0 to 1.5 eV": 0.76}, "shares_at_the_fermi_level_percent": {"Ti 3d": 82, "Cu 3d": 4, "N 2p": 3, "Sn 5p": 2, "the rest": 8}, "states_at_the_fermi_level_per_eV_per_atom_of_its_element": {"Ti 3d": 0.58, "Cu 3d": 0.13, "Sn 5s": 0.011, "Sn 5p": 0.062, "N 2p": 0.038}}, "ground_state": {"method": "r²SCAN", "program": "our DFT code", "energy_above_hull_meV_per_atom": 96, "magnetic_order": "none"}, "notes_on_the_results": {"notes": ["Within 1.5 eV of the Fermi level the density of states, per eV and atom and averaged over about 0.1 eV, is highest (1.07) at +1.25 eV. Within 1.5 eV of the Fermi level it is lowest (0.33) at −0.05 eV."]}, "run_times": {"this_property": ["Our DFT code, r²SCAN single point with density of states (8 atoms, 507 k-points, 3,125-point k-mesh for the density of states): 1.7 min on 4 vCPUs (Intel Xeon)."]}}